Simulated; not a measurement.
{"formula": "CsGdS2", "space_group": "R-3m", "property": "refractive index and optical absorption", "method": {"name": "r²SCAN+rVV10 by independent particles, moved to HSE06's gap, without excitons, local fields, phonons or spin–orbit coupling", "program": "dft", "known_error": "We have no test on magnets, and in our tests on 54 other crystals with direct gaps over 1.2 eV, it missed the refractive index measured below the gap by 3% on average."}, "notes": ["In a magnet one shift for all transitions is crude, and those within an ion's own shell, which colour many such crystals, are missing. r²SCAN+rVV10 misplaces the f levels of Gd, so the transitions from or to them are unreliable.", "The onsets share the error of HSE06's gap. In our tests on 150 semiconductors to which it gave 1 to 4 eV, HSE06 missed the measured gap by 0.3 eV on average, and was up to about 1 eV too narrow in ionic ones.", "The remaining notes are on the crystal's structure and ground state.", "The gap in r²SCAN+rVV10 is typically 20 to 30% too narrow, by our tests.", "r²SCAN+rVV10 can choose the wrong magnetic order, or give one to a crystal that really has none."], "caution": "Some of these results are doubtful; see the notes after them.", "values": {"refractive_index_at_long_wavelengths": 2.19, "electronic_permittivity": 4.81, "refractive_index_at_589_nm": 2.3, "refractive_index_at_589_nm_by_polarisation": {"across c": 2.33, "along c": 2.24}, "birefringence_at_long_wavelengths": 0.068, "birefringence_at_589_nm": 0.088, "abbe_number": 14, "onset_of_direct_absorption_at_1_per_μm_eV": 3.5, "onset_above_band_gap_eV": 0.46, "onset_of_direct_absorption_at_10_per_μm_eV": 3.65, "direct_absorption_at_589_nm_per_μm": 0, "efficiency_of_an_ideal_solar_cell_0.5_μm_thick_by_direct_absorption_percent": 1.6}, "structure": {"cell": {"a": 4.106, "c": 24.085}, "sites": [["Cs", "3a", 0, 0, 0], ["Gd", "3b", 0, 0, 0.5], ["S", "6c", 0, 0, 0.2281]], "relaxed_in": "r²SCAN+rVV10", "starting_structure": "a measured one from the Crystallography Open Database"}, "ground_state": {"method": "r²SCAN+rVV10", "program": "dft", "energy_above_hull_meV_per_atom": 0, "magnetic_order": "antiferromagnetic"}, "notes_on_the_results": {"notes": ["Every transition is moved up by 0.59 eV, which makes the least direct gap 3.13 eV, as in HSE06. The band gap in HSE06 is 3.04 eV, and without phonons nothing is absorbed between the two.", "The transition across r²SCAN+rVV10's least direct gap is weak: its Kane energy 2|p|²/m is 0.18 eV, as a mean over polarisations (0.26 across c and 0.02 along c). That is summed over the 2 transitions within about 0.03 eV of the lowest. The first transition at that point whose mean Kane energy is 1 eV or more lies 0.38 eV higher.", "Direct absorption that is under 1 per μm, but can still matter in a thick piece, begins at the least direct gap of 3.13 eV.", "Some polarisation reaches 1 per μm at 3.33 eV, and at 3.55 eV all of them do, a spread of 0.22 eV.", "Up to 10 eV, the mean ε₂, smoothed, has peaks of 4.8 at 4.7 eV and 7.8 at 7.7 eV.", "Sunlight (AM1.5G) offers 1.6 mA/cm² above the band gap of 3.04 eV, of which a film 500 nm thick on a mirror, with no reflection at its front, absorbs 0.6 by direct transitions. With only the radiative loss of a perfect absorber with that gap, a film's efficiency would be 1.6%.", "The order of its spins splits polarisations that the given structure makes alike, so the spread of the onsets is unsure, and the birefringence may owe something to that order."]}, "run_times": {"this_property": ["HSE06 single point with band energies (8 atoms, 36 k-points, bands at 3 k-points, spin-polarised): 28 s on 16 vCPUs (AMD EPYC).", "r²SCAN+rVV10 single point with independent-particle optics, 2 runs (8 atoms, 196 k-points, spin-polarised): 32 s (1 k-point for the optics, 42 empty bands) and 3.3 min (66 empty bands) on 16 vCPUs (AMD EPYC).", "Together these used 68 vCPU-minutes."]}}